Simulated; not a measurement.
{"formula": "Li4TlSbO6", "space_group": "C2", "property": "orbital make-up of the electronic states", "method": {"name": "r²SCAN, with Löwdin's projections of the states", "program": "our DFT code", "known_error": "In our tests on 61 crystals, our DFT code and VASP agreed within 0.05 eV on a centre and 1 point on a share nine times in ten, but another choice of orbitals often changes a share by 10 to 60% of itself, and typically moves a centre by 0.1 eV, or by 0.3 for an early metal's d and 0.7 for a metal's p."}, "notes": ["Our DFT code projects the states on free atoms' orbitals, made orthogonal by Löwdin's method, and our own script averages over energy, so counts and shares are approximate.", "A shell's centre is the mean energy of the middle 80% of its filled states, over all its element's atoms, and its marks are the means around their 10% and 90% points. Its count includes its share of the bonds, so a formally empty shell has one too.", "What a shell has below the lowest energy that is counted, as in the 2s bands of N, O and F, is left out, so its count can be short.", "Energies are from the valence-band top, and states are counted down to −12 eV, or −17 for Tl 6s and Sb 5s. A shell may have gaps between its marks, so its centre is a mean and needn't be a level. Weight in a distant band can pull a mark far out, and the centre too.", "The shares of the highest filled and the lowest empty state are means over any states that are degenerate with them. Those within 0.3 eV can differ, since a flatter band nearby can outweigh that state.", "These states are calculated without spin–orbit coupling, which would split Sb 5p and Tl 6p.", "The remaining notes are on the crystal's structure and ground state.", "The gap in r²SCAN is typically 20 to 30% too narrow, by our tests."], "caution": "Some of these results are doubtful; see the notes after them.", "values": {"filled_shells": {"Tl 6s": {"electrons_per_atom": 0.8, "centre_eV": -5.36, "lower_mark_eV": -6.2, "upper_mark_eV": -4.6}, "Tl 6p": {"electrons_per_atom": 0.8, "centre_eV": -2.92, "lower_mark_eV": -4.4, "upper_mark_eV": -1.5}, "Sb 5s": {"electrons_per_atom": 0.7, "centre_eV": -7.17, "lower_mark_eV": -7.6, "upper_mark_eV": -6.9}, "Sb 5p": {"electrons_per_atom": 1.1, "centre_eV": -4.03, "lower_mark_eV": -5.1, "upper_mark_eV": -3.0}, "O 2p": {"electrons_per_atom": 5.1, "centre_eV": -1.92, "lower_mark_eV": -4.9, "upper_mark_eV": -0.4}}, "shares_within_0.3_eV_of_the_valence_band_top_percent": {"O 2p": 94, "the rest": 6}, "shares_within_0.3_eV_of_the_conduction_band_bottom_percent": {"O 2p": 31, "Tl 6s": 21, "Sb 5s": 4, "the rest": 44}, "shares_of_the_highest_filled_state_percent": {"O 2p": 95, "the rest": 5}, "shares_of_the_lowest_empty_state_percent": {"O 2p": 27, "Tl 6s": 19, "Sb 5s": 5, "the rest": 49}}, "structure": {"cell": {"a": 5.392, "b": 9.462, "c": 5.231, "beta": 109.32}, "sites": [["Li", "2a", 0, 0, 0], ["Li", "2a", 0, 0.3053, 0], ["Li", "2a", 0, 0.6738, 0], ["Li", "2b", 0, 0.8246, 0.5], ["Tl", "2b", 0, 0.4899, 0.5], ["Sb", "2b", 0, 0.158, 0.5], ["O", "4c", 0.2216, 0.0088, 0.7394], ["O", "4c", 0.2275, 0.1615, 0.2671], ["O", "4c", 0.2284, 0.3066, 0.7398]], "relaxed_in": "r²SCAN", "starting_structure": "a calculated one from the Open Quantum Materials Database"}, "ground_state": {"method": "r²SCAN", "program": "our DFT code", "energy_above_hull_meV_per_atom": 22, "magnetic_order": "none"}, "notes_on_the_results": {"notes": ["The rest of the states lies in shells that aren't named, such as most elements' outer s, or in no orbital, as between the atoms. At the conduction-band bottom it is so large that the named shells are a poor description. Most metals' empty p shells aren't projected on, so their neighbours' counts and shares take in part of that weight."]}, "run_times": {"this_property": ["Our DFT code, r²SCAN single point with density of states (12 atoms, 180 k-points, 1,859-point k-mesh for the density of states): 56 s on 16 vCPUs (Intel Xeon)."]}}